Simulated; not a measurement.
{"formula": "MnFe2Ru", "space_group": "I4/mmm", "property": "Mössbauer parameters", "of": {"nucleus": "99Ru"}, "method": {"name": "r²SCAN", "program": "dft", "known_error": "In our tests its isomer shifts missed 11 measured ones by 0.06 mm/s on average, of a range of 1.9."}, "notes": ["The parameters are for atoms at rest. Velocities are for the γ ray of 89.4 keV. The coupling is eQVzz, for the excited level's tabulated quadrupole moment Q of +231 mb (Stone, IAEA, INDC(NDS)-0833, 2021).", "The hyperfine field rests on the calculated magnetic order, leaves out its orbital and dipolar parts, which can be as large, and isn't given as a value. In our tests on two oxides, with parallel spins, it was 0.9 and 2.9 times the measured one.", "The isomer shift is against Ru metal, from the density at the nucleus by a straight line that is fitted to the measured shifts of 11 sites. Four of those are complex ions, which we calculated in salts of our own choice. We haven't compared this nucleus's calculated couplings with measured ones.", "The gradients are those of the magnetic state, whose order, uneven filling of the orbitals or slight distortion can give a site a gradient or an asymmetry that the structure's symmetry forbids.", "The remaining notes are on the crystal's structure and ground state.", "r²SCAN puts the magnetic metals Cr, Fe and Co too low in energy beside many of their compounds, so one that has been made can seem unstable, most of all where that element is among its competing phases.", "r²SCAN can give a metal moments that are too large, or that the real one lacks, and can choose the wrong order."], "values": {"sites": {"Ru": {"isomer_shift_mm_per_s": -0.02, "quadrupole_coupling_mm_per_s": -0.47, "Vzz_1e21_V_per_m2": -6.07, "asymmetry": 0, "Vzz_axis": "along c", "contact_hyperfine_field_T": null}}}, "structure": {"cell": {"a": 3.683, "c": 7.547}, "sites": [["Mn", "2a", 0, 0, 0], ["Fe", "4d", 0, 0.5, 0.25], ["Ru", "2b", 0, 0, 0.5]], "relaxed_in": "r²SCAN", "starting_structure": "a calculated one from the Alexandria database"}, "ground_state": {"method": "r²SCAN", "program": "dft", "energy_above_hull_meV_per_atom": 107, "magnetic_order": "ferrimagnetic"}, "notes_on_the_results": {"notes": ["At Ru the calculation gives a contact hyperfine field of −25.7 T, counted as positive along the crystal's net spin moment.", "By Löwdin's projections, Ru's d orbitals hold 7.61 electrons, and dxy + dx²−y² − (dxz + dyz)/2 − dz² is 0.00, with z along the axis of Vzz. These counts move charge from anions to cations, so they compare only between sites with like neighbours, and to about 0.03 electron. A positive imbalance makes Vzz more positive, but uneven p orbitals, which aren't counted, often outweigh it."]}, "run_times": {"this_property": ["r²SCAN single point with electric field gradients, 2 runs (4 atoms, spin-polarised): 33 s (7,776 k-points) and 78 s (21,296 k-points) on 16 vCPUs (AMD EPYC).", "r²SCAN single point (4 atoms, 3,888 k-points, spin-polarised): 66 s on 4 vCPUs (AMD EPYC).", "Together these used 34 vCPU-minutes."]}}